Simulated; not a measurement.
{"formula": "Ca3Ni2Si4", "space_group": "C2/m", "property": "optical response and colour of a metal", "method": {"name": "r²SCAN", "program": "dft", "known_error": "In our tests on 21 metals, its reflectance near 633 nm missed the measured one by 4 percentage points in the median, but by 19 to 28 in copper, TiN and AuAl₂, and in an earlier test by 38 in VN."}, "notes": ["The spectrum is that of independent particles, without local fields or spin–orbit coupling. The free electrons' damping isn't calculated, but taken as 0.1 eV. The transitions between bands are smeared by 0.1 eV, and their lifetimes, which would smooth peaks and dips, are left out.", "A reflectance is a flat surface's at normal incidence, and the colour is that of its mirror reflection in daylight. They and ε are means over polarisations. The film is free-standing and has that mean ε, and the sunlight is AM1.5G. The sphere is far smaller than the wavelength, and a value for a range is a mean over photon energy.", "The lowest plasmon is taken as the first energy at which ε₁ rises through zero with an ε₂ under 2, or under 5 if that zero is sharp. The strongest peak of energy loss can lie far higher. Over 8 eV ε₁ often grazes zero, so the plasmon can be many eV wide, and another zero could have counted. Its energy hasn't been tested against measurement."], "caution": "The crystal's structure or ground state is in some doubt; see the notes after the results.", "structure": {"cell": {"a": 10.918, "b": 3.862, "c": 8.576, "beta": 109.73}, "sites": [["Ca", "2a", 0, 0, 0], ["Ca", "4i", 0.399, 0, 0.316], ["Ni", "4i", 0.3194, 0, 0.6944], ["Si", "4i", 0.1595, 0, 0.4318], ["Si", "4i", 0.2768, 0, 0.9341]], "relaxed_in": "r²SCAN", "starting_structure": "a calculated one from the Alexandria database"}, "values": {"unscreened_plasma_energy_of_free_electrons_eV": 3.53, "least_unscreened_plasma_energy_over_polarisations_eV": 2.55, "polarisation_of_plasmon_and_onset": "in the direction in which the crystal conducts best", "lowest_plasmon_eV": 14.21, "interband_onset_eV": null, "reflectance_percent": {"450 nm": 39, "550 nm": 39, "633 nm": 43, "650 nm": 43}, "permittivity_at_633_nm": {"ε1": 0.5, "ε2": 11}, "interband_ε2": {"0.5 eV": 64, "0.75 eV": 32, "1 eV": 18, "1.25 eV": 19, "1.5 eV": 13, "2 eV": 11, "3 eV": 11, "5 eV": 6.9}, "colour_CIELAB": {"L*": 70, "a*": 2, "b*": 2, "C*": 2}, "sunlight_absorbed_by_an_opaque_piece_percent": 49, "daylight_through_a_10_nm_film_percent": 40, "width_of_hyperbolic_range_eV": 0.0, "absorption_of_a_small_sphere_in_water_um2_per_um3": {"400 to 700 nm": 19, "700 to 1350 nm": 8.6}, "mean_interband_ε2_from_800_to_2500_nm": 26}, "ground_state": {"method": "r²SCAN", "program": "dft", "energy_above_hull_meV_per_atom": 68, "magnetic_order": "none"}, "notes_on_the_results": {"notes": ["The free electrons' plasma energy is 3.53 eV (4.5 along b, 3.3 at 17° from c and 2.6 at 37° from a). The plasmon is given for light polarised in the direction in which the crystal conducts best. That polarisation's ε₁ first rises through zero at 2.03 eV, but with an ε₂ of 9.7 that is too damped to count as a plasmon. The lowest zero that is sharp, or has little loss, is the plasmon at 14.21 eV.", "For light polarised in the direction in which the crystal conducts best, the ε₂ of the transitions between bands is already over 1 at 0.3 eV, the lowest energy that is looked at, so no onset is given. A clear window, in which it stays under 1 just above the plasmon, is looked for only where the plasmon lies under 5 eV.", "At 633 nm, by axis, ε is −2.6 + 15i at 9° from c, −0.90 + 9.9i along b and 5.0 + 9.0i nearly perpendicular to the bc plane. Depending on the polarisation, the reflectance runs from 32 to 52%, a contrast of 20 points.", "The absorption of a small sphere of it in water has no strong, clear peak between 0.5 and 5 eV, but rises to 65 μm² per μm³ by 5 eV. The sphere's plasmon needs ε₁ near −3.5 and a small ε₂.", "From 3.04 eV to 5.58 eV, ε₁ is negative for one polarisation and positive for another, and that is the widest of several such stretches. But to count as hyperbolic it has to be larger in size than ε₂ in both, and no such range is 0.05 eV wide. Within that stretch it comes nearest at 4.52 eV, where ε is −2.3 + 6.8i along b and 3.1 + 8.0i nearly perpendicular to the bc plane.", "The remaining notes are on the crystal's structure and ground state.", "The crystal's relaxation moved far from the starting structure.", "Another structure of this formula, one from Alexandria in space group C2/m too but with its atoms arranged differently, lies 25 meV per atom below the crystal."]}, "run_times": {"this_property": ["r²SCAN single point with independent-particle optics (9 atoms, 400 k-points, 118 bands, k·p interpolation between the k-points): 37 s on 16 vCPUs (Intel Xeon)."]}}